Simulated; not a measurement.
{"formula": "GdNbO4", "space_group": "C2/c", "property": "surface energy and band edges", "of": {"face": "(1 1 -1)", "termination": "O, with Gd at 0.19 Å beneath it as cut"}, "method": {"name": "r²SCAN on a slab, with HSE06 for the band edges that are marked so", "program": "dft", "known_error": "Magnets with a gap are untested, and on ten faces of other crystals ionisation energies were on average 0.8 eV too low in r²SCAN and 0.4 eV off in HSE06, and up to 1.7 and 1.1 too low."}, "notes": ["The slab was started in the crystal's magnetic order, and no other was tried at the face.", "The moments are sizes, for each element's outermost atoms, however deep those lie. Each is within a sphere whose radius is about 0.4 of its atom's shortest bond, so a change in that bond at the face changes the value by that alone.", "The cut breaks 18.3 Gd–O (2.35 to 2.41 Å) and 6.1 Nb–O (2.49 Å) bonds per nm², for the two new faces together.", "The slab's atoms weren't shaken in DFT, so any distortion that orders the orbitals at the face may have been missed. In our tests with a U on six faces whose ions have a choice of orbitals, shaking lowered two surface energies, by 12 and 23%.", "The slab is bare and stoichiometric. A learned potential (PET-OMat, with Tb for Gd) chose its cut and starting positions, from which r²SCAN relaxed it, with its middle held. A reconstruction may have been missed.", "The remaining notes are on the crystal's structure and ground state.", "In a wide-gap oxide of Ti, V, Nb, Ta, Mo or W, the gap in r²SCAN is typically 0 to 15% below the measured edge of absorption, by our tests.", "r²SCAN can choose the wrong magnetic order, or give one to a crystal that really has none."], "caution": "Some of these results are doubtful; see the notes after them.", "values": {"surface_energy_J_per_m2": 1.23, "ionisation_energy_eV": 5.85, "electron_affinity_eV": 1.71, "ionisation_energy_hse06_eV": 6.54, "electron_affinity_hse06_eV": 1.3, "gap_at_face_eV": 4.14, "tensile_surface_stress_averaged_over_directions_N_per_m": 0.9, "outer_atoms_move_out_from_slab_middle_A": {"O": 0.07}, "moment_within_spheres_of_topmost_atoms_μB": {"Gd": 6.8}, "their_moment_within_spheres_in_the_crystal_μB": {"Gd": 6.88}}, "structure": {"cell": {"a": 7.151, "b": 11.12, "c": 5.127, "beta": 131.62}, "sites": [["Gd", "4e", 0, 0.1286, 0.25], ["Nb", "4e", 0, 0.6072, 0.25], ["O", "8f", 0.1571, 0.2909, 0.6611], ["O", "8f", 0.2444, 0.4674, 0.1968]], "relaxed_in": "r²SCAN", "starting_structure": "a calculated one from the Materials Project", "slab": {"atoms": 60, "thickness_A": 23.2, "surface_cell": {"a": 5.36, "b": 6.61, "gamma": 112.2}}}, "ground_state": {"method": "r²SCAN", "program": "dft", "energy_above_hull_meV_per_atom": 0, "magnetic_order": "antiferromagnetic"}, "notes_on_the_results": {"notes": ["The surface stress isn't converged with thickness: a thinner slab gives 1.1 N/m."]}, "run_times": {"this_property": ["The learned potential PET-OMat, first guess at the structure, which DFT may not use (12 atoms): 9 s on 4 vCPUs (Intel Xeon).", "The learned potential PET-OMat, screening and relaxations of candidate slabs, 3 runs (at most 96 atoms): from 64 s (1 face) to 5.2 min (14 faces) on 16 vCPUs (Intel Xeon), summing to 7.7 min.", "r²SCAN relaxation in a fixed cell, 6 runs (spin-polarised, cell with vacuum): from 2.7 min (24 atoms, 12 k-points, 6 steps) to 21 min (60 atoms, 9 k-points, 8 steps) on 16 vCPUs, summing to 55 min.", "r²SCAN single point, 8 runs (spin-polarised, cell with vacuum): from 32 s (24 atoms, 16 k-points) to 6.1 min (60 atoms, 16 k-points) on 16 vCPUs, summing to 18 min.", "r²SCAN single point, 4 runs (spin-polarised): from 69 s (12 atoms, 80 k-points) to 1.9 min (24 atoms, 9 k-points, cell with vacuum) on 4 vCPUs (Intel Xeon), summing to 6.3 min.", "r²SCAN single point with band energies, 3 runs (16 k-points, spin-polarised, cell with vacuum): from 1.9 min (36 atoms, bands at 38 k-points) to 19 min (60 atoms, bands at 29 k-points) on 16 vCPUs (AMD EPYC), summing to 27 min.", "r²SCAN single point with band energies, 2 runs (12 atoms, bands at 1 k-point, spin-polarised): 32 s (32 k-points) and 38 s (45 k-points) on 4 vCPUs (Intel Xeon).", "HSE06 single point with band energies (12 atoms, 32 k-points, bands at 5 k-points, spin-polarised): 72 s on 16 vCPUs (AMD EPYC).", "HSE06 single point, 3 runs (spin-polarised, cell with vacuum): from 4.2 min (24 atoms, 9 k-points) to 18 min (36 atoms, 6 k-points) on 16 vCPUs (AMD EPYC), summing to 30 min.", "Together these used 37 vCPU-hours.", "These runs were for 3 cuts of its faces together."]}}